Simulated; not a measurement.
{"formula": "CaCu4As2", "space_group": "P4_2/mnm", "property": "orbital make-up of the electronic states", "method": {"name": "r²SCAN, with Löwdin's projections of the states", "program": "our DFT code", "known_error": "In our tests on 61 crystals, our DFT code and VASP agreed within 0.05 eV on a centre and 1 point on a share nine times in ten, but another choice of orbitals often changes a share by 10 to 60% of itself, and typically moves a centre by 0.1 eV, or by 0.3 for an early metal's d and 0.7 for a metal's p."}, "notes": ["Our DFT code projects the states on free atoms' orbitals, made orthogonal by Löwdin's method, and our own script averages over energy, so counts and shares are approximate.", "A shell's centre is the mean energy of the middle 80% of its filled states, over all its element's atoms, and its marks are the means around their 10% and 90% points. Its count includes its share of the bonds, so a formally empty shell has one too.", "Energies are from the Fermi level, and states are counted down to −12 eV, or −17 for As 4s and As 4p. A shell may have gaps between its marks, so its centre is a mean and needn't be a level. Weight in a distant band can pull a mark far out, and the centre too.", "Densities of states are of both spins, and are converged to about 5%, except beside narrow peaks and in dips. Those at the Fermi level are averaged over about 0.1 eV, so beside a steep edge they take in its tail.", "The rest of the states lies in shells that aren't named, such as most elements' outer s, or in no orbital, as between the atoms. Most metals' empty p shells aren't projected on, so their neighbours' counts and shares take in part of that weight.", "The empty d shell of Ca is projected on for the shares, and not for the counts.", "The d shell of Ca is wide enough to take in part of the neighbours' states, so its weight at the Fermi level can be too high."], "structure": {"cell": {"a": 7.449, "c": 3.9}, "sites": [["Ca", "2a", 0, 0, 0], ["Cu", "8i", 0.1545, 0.5852, 0], ["As", "4f", 0.2818, 0.2818, 0]], "relaxed_in": "r²SCAN", "starting_structure": "a calculated one from the Alexandria database"}, "values": {"filled_shells": {"Cu 3d": {"electrons_per_atom": 9.8, "centre_eV": -3.28, "lower_mark_eV": -4.6, "upper_mark_eV": -2.1}, "As 4s": {"electrons_per_atom": 1.7, "centre_eV": -11.8, "lower_mark_eV": -12.7, "upper_mark_eV": -5.9}, "As 4p": {"electrons_per_atom": 4.5, "centre_eV": -3.83, "lower_mark_eV": -6.5, "upper_mark_eV": -0.9}}, "states_at_the_fermi_level_per_eV_per_atom": 0.19, "mean_states_per_eV_per_atom_in_ranges_from_the_fermi_level": {"−1.5 to 0 eV": 0.4, "−0.3 to 0 eV": 0.19, "0 to 0.3 eV": 0.2, "0 to 1.5 eV": 0.22}, "shares_at_the_fermi_level_percent": {"As 4p": 40, "Cu 3d": 27, "Ca 3d": 10, "As 4s": 4, "the rest": 19}, "states_at_the_fermi_level_per_eV_per_atom_of_its_element": {"Ca 3d": 0.13, "Cu 3d": 0.091, "As 4s": 0.026, "As 4p": 0.27}}, "ground_state": {"method": "r²SCAN", "program": "our DFT code", "energy_above_hull_meV_per_atom": 0, "magnetic_order": "none"}, "notes_on_the_results": {"notes": ["Within 1.5 eV of the Fermi level the density of states, per eV and atom and averaged over about 0.1 eV, is highest (0.65) at −1.05 eV. Within 1.5 eV of the Fermi level it is lowest (0.14) at +0.70 eV."]}, "run_times": {"this_property": ["Our DFT code, r²SCAN single point with density of states, 2 runs (14 atoms, 225 k-points, 1,377-point k-mesh for the density of states): 15 to 16 s each on 16 vCPUs (AMD EPYC).", "Of these, the runs added for the analysis of the shells (methods run: r²SCAN) used 4.0 vCPU-minutes.", "Of these, the runs added for the analysis of the Fermi level (methods run: r²SCAN) used 4.3 vCPU-minutes.", "A calculation may also rest on runs that weren't added for it."]}}